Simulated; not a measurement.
{"formula": "Co3P2", "space_group": "P-4m2", "property": "magnetic ground state among collinear orders", "method": {"name": "r²SCAN", "program": "dft", "known_error": "On metals of V to Ni other than oxides and halides in our tests, it told rightly whether a magnet has a net moment or is an antiferromagnet in 82 of 96, made strong magnets' net moments 14% too large on average, and gave moments to 13 of 22 that have no magnetic order. Its competing phases and elements may have used any of our builds. Put on one zero, their energies agreed within 0.13 meV per atom in nine of ten, but about one magnetic run in fifty ended in another state."}, "notes": ["The moments are spins alone, and a site's is that within a sphere whose radius is about 0.4 of its atom's shortest bond.", "A label such as Co1 counts that element's sites, in the structure's order.", "Moments that are too large can reverse the polarisation's sign, as they do in iron.", "r²SCAN puts the magnetic metals Cr, Fe and Co too low in energy beside many of their compounds, so one that has been made can seem unstable, most of all where that element is among its competing phases.", "In our tests r²SCAN made most magnetic metals' net moments too large, a few by over half. A weak moment can be several times too large, and even a large one may not be real."], "caution": "Some of these results are doubtful; see the notes after them.", "values": {"magnetic_order": "ferromagnetic", "kind_of_order_is_decided_in_this_method": false, "net_moment_μB_per_formula_unit": 0.21, "magnetisation_T": 0.045, "site_moments_μB": {"Co1": 0.1, "Co2": 0.06}, "spin_polarisation_at_fermi_level_percent": -10, "list_of_orders": [{"order": "parallel spins", "energy_meV_per_magnetic_atom": 0}, {"order": "no moments", "energy_meV_per_magnetic_atom": 0.3}]}, "structure": {"cell": {"a": 3.125, "c": 5.756}, "sites": [["Co", "1a", 0, 0, 0], ["Co", "2g", 0, 0.5, 0.3666], ["P", "2g", 0, 0.5, 0.745]], "relaxed_in": "r²SCAN", "starting_structure": "a calculated one from the Alexandria database"}, "ground_state": {"method": "r²SCAN", "program": "dft", "energy_above_hull_meV_per_atom": 76}, "notes_on_the_results": {"notes": ["By their coarse meshes of k-points, the list's energies can be several meV off.", "The polarisation is averaged over about 0.1 eV, and is negative since it favours the minority spin.", "The magnetic order is undecided, since the lowest states are too close to rank with confidence. The values are for one of them. DFT often gives a metal weak moments that the real one lacks, so this one's may not be real.", "This is the lowest state found from seven collinear starts. The list's distances and energies, per Co, are from rougher runs with fewer k-points, on the structure relaxed from parallel spins. With the full k-points, and relaxed only where that promised a gain, the best other state lies 0.3 meV per Co higher."]}}